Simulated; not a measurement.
{"formula": "ScCo3C", "space_group": "Pm-3m", "property": "Raman spectrum", "method": {"name": "harmonic modes at Γ, from force constants by displacements in r²SCAN", "program": "The DFT code, with our own scripts for the modes and their symmetries", "known_error": "In our tests on 8 metals, half of 23 measured Raman lines were met within 2.1%, but three were 13 to 15% off."}, "notes": ["Scattering by magnons is left out.", "The k-points can move a metal's low modes far: in our tests a denser mesh raised one by half in one metal, and made a large imaginary one real in another.", "The remaining notes are on the crystal's structure and ground state.", "r²SCAN puts the magnetic metals Cr, Fe and Co too low in energy beside many of their compounds, so one that has been made can seem unstable, most of all where that element is among its competing phases.", "r²SCAN can give a metal moments that are too large, or that the real one lacks, and can choose the wrong order."], "values": {"lines_allowed_by_symmetry": 0, "strongest_line_cm-1": null, "strongest_line_percent_of_area": null, "strongest_line_efficiency_1e-9_per_cm_per_sr": 0, "total_efficiency_1e-9_per_cm_per_sr": 0, "lines": [], "optical_modes_by_where_symmetry_allows_them": {"infrared": "3T1u", "neither Raman nor infrared": "T2u"}}, "structure": {"cell": {"a": 3.833}, "sites": [["Sc", "1a", 0, 0, 0], ["Co", "3c", 0, 0.5, 0.5], ["C", "1b", 0.5, 0.5, 0.5]], "relaxed_in": "r²SCAN", "starting_structure": "a calculated one from the Materials Project"}, "ground_state": {"method": "r²SCAN", "program": "dft", "energy_above_hull_meV_per_atom": 84, "magnetic_order": "ferromagnetic"}, "notes_on_the_results": {"notes": ["There is no first-order Raman line. Weaker scattering by pairs of phonons isn't calculated.", "A separate calculation of its harmonic spectrum, by frozen waves, found no imaginary mode at its own wavevectors."]}, "run_times": {"this_property": ["r²SCAN finite-difference Γ-point phonons with their ground state (5 atoms, 1,458 k-points, spin-polarised): 39 s on 16 vCPUs (AMD EPYC)."]}}